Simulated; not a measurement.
{"series": "exchange with a surface group, as the reaction changes (crystal: GaP; face: (001)-2×4 with mixed dimers; cover of the other sites: none; other atom's group: H; at a surface Ga atom)", "what_changes": "the reaction", "about": "These values are gathered from the members' own records, and the series may have further members that aren't given here. A pair of members is compared in the methods that have both. The methods disagree on it if two put it in opposite orders, each by more than any stated margin, and it's otherwise too close to tell if one is within that margin. Signs are counted likewise. A percentage is null where the mean size is within the margin. Agreement between methods doesn't show that they're right.", "quantities": [{"quantity": "the barrier from the lowest earlier minimum on the surface to the saddle, in eV", "methods_and_checks": ["Plane-wave PAW DFT on slabs in the DFT code, with no zero-point terms. A learned potential proposed the structures, r²SCAN+rVV10 converged them, and any other method is a single point on those. This sort of step hasn't been checked against measurements. Where 17 of our saddles' energies from the gas were set against experiments, mostly for small molecules on silicon and metals, r²SCAN+rVV10 was off by 0.38 eV on average (70% of their mean size), and too low in 16. On the same structures the error was 0.30 eV (55%) in rev-vdW-DF2, 0.28 eV (51%) in RPBE. RPBE has no dispersion term, so can put a state that dispersion binds, as it does a large adsorbed molecule, far too high. The methods' agreement is therefore also counted without it."], "members": [{"member": "AsH₃(g) + CH₃* → AsH₂* + CH₄(g)", "note": "Its own record lists a doubt. It counts from the gas bound at another site.", "r²SCAN+rVV10": 1.68, "HSE06-D3(BJ)": 1.72, "rev-vdW-DF2": 1.62, "RPBE": 1.81, "ωB97M-V": 2.01}, {"member": "H₂(g) + CH₃* → H* + CH₄(g)", "r²SCAN+rVV10": 1.73, "HSE06-D3(BJ)": 1.77, "rev-vdW-DF2": 1.78, "RPBE": 1.9, "ωB97M-V": 1.84}, {"member": "PH₃(g) + CH₃* → PH₂* + CH₄(g)", "r²SCAN+rVV10": 1.83, "HSE06-D3(BJ)": 1.89, "rev-vdW-DF2": 1.79, "RPBE": 1.89, "ωB97M-V": 2.19}], "agreement": {"margin": 0.03, "all methods but RPBE": {"on_each_member's_sign": {"agree": 3, "disagree": 0}, "on_each_pair's_order": {"agree": 1, "disagree": 1, "too_close_to_tell": 1}}, "all methods": {"on_each_member's_sign": {"agree": 3, "disagree": 0}, "on_each_pair's_order": {"agree": 1, "disagree": 1, "too_close_to_tell": 1}}, "HSE06-D3(BJ) against r²SCAN+rVV10": {"on_each_member's_sign": {"agree": 3, "disagree": 0}, "on_each_pair's_order": {"agree": 3, "disagree": 0}, "mean_difference": 0.0467, "mean_absolute_difference_as_percent_of_the_mean_size": 2.7, "mean_absolute_difference_in_changes_between_members_as_percent_of_their_mean_size": 13.3}, "rev-vdW-DF2 against r²SCAN+rVV10": {"on_each_member's_sign": {"agree": 3, "disagree": 0}, "on_each_pair's_order": {"agree": 2, "disagree": 0, "too_close_to_tell": 1}, "mean_difference": -0.0167, "mean_absolute_difference_as_percent_of_the_mean_size": 2.9, "mean_absolute_difference_in_changes_between_members_as_percent_of_their_mean_size": 73.3}, "ωB97M-V against r²SCAN+rVV10": {"on_each_member's_sign": {"agree": 3, "disagree": 0}, "on_each_pair's_order": {"agree": 2, "disagree": 1}, "mean_difference": 0.267, "mean_absolute_difference_as_percent_of_the_mean_size": 15.3, "mean_absolute_difference_in_changes_between_members_as_percent_of_their_mean_size": 166.7}, "RPBE against r²SCAN+rVV10": {"on_each_member's_sign": {"agree": 3, "disagree": 0}, "on_each_pair's_order": {"agree": 2, "disagree": 0, "too_close_to_tell": 1}, "mean_difference": 0.12, "mean_absolute_difference_as_percent_of_the_mean_size": 6.9, "mean_absolute_difference_in_changes_between_members_as_percent_of_their_mean_size": 73.3}}}, {"quantity": "the largest rise on the whole way from the reactants to the products, any desorption included, in eV", "methods_and_checks": ["Plane-wave PAW DFT on slabs in the DFT code, with no zero-point terms. A learned potential proposed the structures, r²SCAN+rVV10 converged them, and any other method is a single point on those. This sort of step hasn't been checked against measurements. Where 17 of our saddles' energies from the gas were set against experiments, mostly for small molecules on silicon and metals, r²SCAN+rVV10 was off by 0.38 eV on average (70% of their mean size), and too low in 16. On the same structures the error was 0.30 eV (55%) in rev-vdW-DF2, 0.28 eV (51%) in RPBE. RPBE has no dispersion term, so can put a state that dispersion binds, as it does a large adsorbed molecule, far too high. The methods' agreement is therefore also counted without it."], "members": [{"member": "AsH₃(g) + CH₃* → AsH₂* + CH₄(g)", "note": "Its own record lists a doubt. It counts from the gas bound at another site.", "r²SCAN+rVV10": 1.68, "HSE06-D3(BJ)": 1.72, "rev-vdW-DF2": 1.62, "RPBE": 1.81, "ωB97M-V": 2.01}, {"member": "H₂(g) + CH₃* → H* + CH₄(g)", "r²SCAN+rVV10": 1.73, "HSE06-D3(BJ)": 1.77, "rev-vdW-DF2": 1.78, "RPBE": 1.94, "ωB97M-V": 1.84}, {"member": "PH₃(g) + CH₃* → PH₂* + CH₄(g)", "r²SCAN+rVV10": 1.83, "HSE06-D3(BJ)": 1.89, "rev-vdW-DF2": 1.79, "RPBE": 1.89, "ωB97M-V": 2.19}], "agreement": {"margin": 0.03, "all methods but RPBE": {"on_each_member's_sign": {"agree": 3, "disagree": 0}, "on_each_pair's_order": {"agree": 1, "disagree": 1, "too_close_to_tell": 1}}, "all methods": {"on_each_member's_sign": {"agree": 3, "disagree": 0}, "on_each_pair's_order": {"agree": 1, "disagree": 2}}, "HSE06-D3(BJ) against r²SCAN+rVV10": {"on_each_member's_sign": {"agree": 3, "disagree": 0}, "on_each_pair's_order": {"agree": 3, "disagree": 0}, "mean_difference": 0.0467, "mean_absolute_difference_as_percent_of_the_mean_size": 2.7, "mean_absolute_difference_in_changes_between_members_as_percent_of_their_mean_size": 13.3}, "rev-vdW-DF2 against r²SCAN+rVV10": {"on_each_member's_sign": {"agree": 3, "disagree": 0}, "on_each_pair's_order": {"agree": 2, "disagree": 0, "too_close_to_tell": 1}, "mean_difference": -0.0167, "mean_absolute_difference_as_percent_of_the_mean_size": 2.9, "mean_absolute_difference_in_changes_between_members_as_percent_of_their_mean_size": 73.3}, "ωB97M-V against r²SCAN+rVV10": {"on_each_member's_sign": {"agree": 3, "disagree": 0}, "on_each_pair's_order": {"agree": 2, "disagree": 1}, "mean_difference": 0.267, "mean_absolute_difference_as_percent_of_the_mean_size": 15.3, "mean_absolute_difference_in_changes_between_members_as_percent_of_their_mean_size": 166.7}, "RPBE against r²SCAN+rVV10": {"on_each_member's_sign": {"agree": 3, "disagree": 0}, "on_each_pair's_order": {"agree": 2, "disagree": 1}, "mean_difference": 0.133, "mean_absolute_difference_as_percent_of_the_mean_size": 7.6, "mean_absolute_difference_in_changes_between_members_as_percent_of_their_mean_size": 100.0}}}, {"quantity": "the saddle's energy from the gas, in eV", "methods_and_checks": ["Plane-wave PAW DFT on slabs in the DFT code, with no zero-point terms. A learned potential proposed the structures, r²SCAN+rVV10 converged them, and any other method is a single point on those. This sort of step hasn't been checked against measurements. Where 17 of our saddles' energies from the gas were set against experiments, mostly for small molecules on silicon and metals, r²SCAN+rVV10 was off by 0.38 eV on average (70% of their mean size), and too low in 16. On the same structures the error was 0.30 eV (55%) in rev-vdW-DF2, 0.28 eV (51%) in RPBE. RPBE has no dispersion term, so can put a state that dispersion binds, as it does a large adsorbed molecule, far too high. The methods' agreement is therefore also counted without it."], "members": [{"member": "AsH₃(g) + CH₃* → AsH₂* + CH₄(g)", "note": "Its own record lists a doubt.", "r²SCAN+rVV10": 1.12, "HSE06-D3(BJ)": 1.0, "rev-vdW-DF2": 1.17, "RPBE": 1.78, "ωB97M-V": 1.47}, {"member": "H₂(g) + CH₃* → H* + CH₄(g)", "r²SCAN+rVV10": 1.68, "HSE06-D3(BJ)": 1.69, "rev-vdW-DF2": 1.72, "RPBE": 1.94, "ωB97M-V": 1.76}, {"member": "PH₃(g) + CH₃* → PH₂* + CH₄(g)", "r²SCAN+rVV10": 1.16, "HSE06-D3(BJ)": 1.12, "rev-vdW-DF2": 1.24, "RPBE": 1.75, "ωB97M-V": 1.59}], "agreement": {"margin": 0.03, "all methods but RPBE": {"on_each_member's_sign": {"agree": 3, "disagree": 0}, "on_each_pair's_order": {"agree": 3, "disagree": 0}}, "all methods": {"on_each_member's_sign": {"agree": 3, "disagree": 0}, "on_each_pair's_order": {"agree": 2, "disagree": 0, "too_close_to_tell": 1}}, "HSE06-D3(BJ) against r²SCAN+rVV10": {"on_each_member's_sign": {"agree": 3, "disagree": 0}, "on_each_pair's_order": {"agree": 3, "disagree": 0}, "mean_difference": -0.05, "mean_absolute_difference_as_percent_of_the_mean_size": 4.3, "mean_absolute_difference_in_changes_between_members_as_percent_of_their_mean_size": 23.2}, "rev-vdW-DF2 against r²SCAN+rVV10": {"on_each_member's_sign": {"agree": 3, "disagree": 0}, "on_each_pair's_order": {"agree": 3, "disagree": 0}, "mean_difference": 0.0567, "mean_absolute_difference_as_percent_of_the_mean_size": 4.3, "mean_absolute_difference_in_changes_between_members_as_percent_of_their_mean_size": 7.1}, "ωB97M-V against r²SCAN+rVV10": {"on_each_member's_sign": {"agree": 3, "disagree": 0}, "on_each_pair's_order": {"agree": 3, "disagree": 0}, "mean_difference": 0.287, "mean_absolute_difference_as_percent_of_the_mean_size": 21.7, "mean_absolute_difference_in_changes_between_members_as_percent_of_their_mean_size": 62.5}, "RPBE against r²SCAN+rVV10": {"on_each_member's_sign": {"agree": 3, "disagree": 0}, "on_each_pair's_order": {"agree": 2, "disagree": 0, "too_close_to_tell": 1}, "mean_difference": 0.503, "mean_absolute_difference_as_percent_of_the_mean_size": 38.1, "mean_absolute_difference_in_changes_between_members_as_percent_of_their_mean_size": 71.4}}}, {"quantity": "the adsorption energy, in eV", "methods_and_checks": ["Plane-wave PAW DFT on slabs in the DFT code, with no zero-point terms. A learned potential proposed the structures, r²SCAN+rVV10 converged them, and any other method is a single point on those. This sort of step hasn't been checked against measurements. Where 17 of our saddles' energies from the gas were set against experiments, mostly for small molecules on silicon and metals, r²SCAN+rVV10 was off by 0.38 eV on average (70% of their mean size), and too low in 16. On the same structures the error was 0.30 eV (55%) in rev-vdW-DF2, 0.28 eV (51%) in RPBE. RPBE has no dispersion term, so can put a state that dispersion binds, as it does a large adsorbed molecule, far too high. The methods' agreement is therefore also counted without it."], "members": [{"member": "AsH₃(g) + CH₃* → AsH₂* + CH₄(g)", "note": "Its own record lists a doubt.", "r²SCAN+rVV10": -0.56, "HSE06-D3(BJ)": -0.72, "rev-vdW-DF2": -0.45, "RPBE": -0.04, "ωB97M-V": -0.54}, {"member": "H₂(g) + CH₃* → H* + CH₄(g)", "r²SCAN+rVV10": -0.05, "HSE06-D3(BJ)": -0.08, "rev-vdW-DF2": -0.05, "RPBE": 0.04, "ωB97M-V": -0.08}, {"member": "PH₃(g) + CH₃* → PH₂* + CH₄(g)", "r²SCAN+rVV10": -0.67, "HSE06-D3(BJ)": -0.77, "rev-vdW-DF2": -0.55, "RPBE": -0.14, "ωB97M-V": -0.6}], "agreement": {"margin": 0.03, "all methods but RPBE": {"on_each_member's_sign": {"agree": 3, "disagree": 0}, "on_each_pair's_order": {"agree": 3, "disagree": 0}}, "all methods": {"on_each_member's_sign": {"agree": 2, "disagree": 1}, "on_each_pair's_order": {"agree": 3, "disagree": 0}}, "HSE06-D3(BJ) against r²SCAN+rVV10": {"on_each_member's_sign": {"agree": 3, "disagree": 0}, "on_each_pair's_order": {"agree": 3, "disagree": 0}, "mean_difference": -0.0967, "mean_absolute_difference_as_percent_of_the_mean_size": 22.7, "mean_absolute_difference_in_changes_between_members_as_percent_of_their_mean_size": 21.0}, "rev-vdW-DF2 against r²SCAN+rVV10": {"on_each_member's_sign": {"agree": 3, "disagree": 0}, "on_each_pair's_order": {"agree": 3, "disagree": 0}, "mean_difference": 0.0767, "mean_absolute_difference_as_percent_of_the_mean_size": 18.0, "mean_absolute_difference_in_changes_between_members_as_percent_of_their_mean_size": 19.4}, "ωB97M-V against r²SCAN+rVV10": {"on_each_member's_sign": {"agree": 3, "disagree": 0}, "on_each_pair's_order": {"agree": 3, "disagree": 0}, "mean_difference": 0.02, "mean_absolute_difference_as_percent_of_the_mean_size": 9.4, "mean_absolute_difference_in_changes_between_members_as_percent_of_their_mean_size": 16.1}, "RPBE against r²SCAN+rVV10": {"on_each_member's_sign": {"agree": 2, "disagree": 1}, "on_each_pair's_order": {"agree": 3, "disagree": 0}, "mean_difference": 0.38, "mean_absolute_difference_as_percent_of_the_mean_size": 89.1, "mean_absolute_difference_in_changes_between_members_as_percent_of_their_mean_size": 71.0}}}, {"quantity": "the reaction energy, in eV", "methods_and_checks": ["Plane-wave PAW DFT on slabs in the DFT code, with no zero-point terms. A learned potential proposed the structures, r²SCAN+rVV10 converged them, and any other method is a single point on those. This sort of step hasn't been checked against measurements. Where 17 of our saddles' energies from the gas were set against experiments, mostly for small molecules on silicon and metals, r²SCAN+rVV10 was off by 0.38 eV on average (70% of their mean size), and too low in 16. On the same structures the error was 0.30 eV (55%) in rev-vdW-DF2, 0.28 eV (51%) in RPBE. RPBE has no dispersion term, so can put a state that dispersion binds, as it does a large adsorbed molecule, far too high. The methods' agreement is therefore also counted without it."], "members": [{"member": "AsH₃(g) + CH₃* → AsH₂* + CH₄(g)", "note": "Its own record lists a doubt.", "r²SCAN+rVV10": -0.96, "HSE06-D3(BJ)": -1.04, "rev-vdW-DF2": -0.93, "RPBE": -0.91, "ωB97M-V": -0.91}, {"member": "H₂(g) + CH₃* → H* + CH₄(g)", "r²SCAN+rVV10": -0.4, "HSE06-D3(BJ)": -0.41, "rev-vdW-DF2": -0.35, "RPBE": -0.48, "ωB97M-V": -0.41}, {"member": "PH₃(g) + CH₃* → PH₂* + CH₄(g)", "r²SCAN+rVV10": -0.87, "HSE06-D3(BJ)": -0.96, "rev-vdW-DF2": -0.78, "RPBE": -0.66, "ωB97M-V": -0.79}], "agreement": {"margin": 0.03, "all methods but RPBE": {"on_each_member's_sign": {"agree": 3, "disagree": 0}, "on_each_pair's_order": {"agree": 3, "disagree": 0}}, "all methods": {"on_each_member's_sign": {"agree": 3, "disagree": 0}, "on_each_pair's_order": {"agree": 3, "disagree": 0}}, "HSE06-D3(BJ) against r²SCAN+rVV10": {"on_each_member's_sign": {"agree": 3, "disagree": 0}, "on_each_pair's_order": {"agree": 3, "disagree": 0}, "mean_difference": -0.06, "mean_absolute_difference_as_percent_of_the_mean_size": 8.1, "mean_absolute_difference_in_changes_between_members_as_percent_of_their_mean_size": 14.3}, "rev-vdW-DF2 against r²SCAN+rVV10": {"on_each_member's_sign": {"agree": 3, "disagree": 0}, "on_each_pair's_order": {"agree": 3, "disagree": 0}, "mean_difference": 0.0567, "mean_absolute_difference_as_percent_of_the_mean_size": 7.6, "mean_absolute_difference_in_changes_between_members_as_percent_of_their_mean_size": 10.7}, "ωB97M-V against r²SCAN+rVV10": {"on_each_member's_sign": {"agree": 3, "disagree": 0}, "on_each_pair's_order": {"agree": 3, "disagree": 0}, "mean_difference": 0.04, "mean_absolute_difference_as_percent_of_the_mean_size": 6.3, "mean_absolute_difference_in_changes_between_members_as_percent_of_their_mean_size": 16.1}, "RPBE against r²SCAN+rVV10": {"on_each_member's_sign": {"agree": 3, "disagree": 0}, "on_each_pair's_order": {"agree": 3, "disagree": 0}, "mean_difference": 0.06, "mean_absolute_difference_as_percent_of_the_mean_size": 15.2, "mean_absolute_difference_in_changes_between_members_as_percent_of_their_mean_size": 51.8}}}]}